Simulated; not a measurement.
{"formula": "CeTh4O10", "space_group": "R-3m", "property": "Bader charges", "method": {"name": "r²SCAN, with Bader's analysis of the density", "program": "our DFT code", "known_error": "In our tests on over 100 crystals, our DFT code's and VASP's mean charges of an element differed by 0.01 e in the median, and by about 0.3 e at most, in perchlorates, where our DFT code's match a calculation with all the electrons."}, "notes": ["Sites are numbered by element in the order of the structure's list, and are given only where an element's atoms differ by 0.05 e or more.", "A Bader charge is not an oxidation state: in a salt it's usually smaller, and in an alloy it also counts how the atoms share the space.", "Our own script averages the atoms' charges, and gives any maximum of the density on a bond between two like atoms of a non-metal or metalloid to those atoms.", "The values leave out spin–orbit coupling.", "The remaining notes are on the crystal's structure and ground state.", "The gap in r²SCAN is typically 20 to 30% too narrow, by our tests.", "With spin–orbit coupling a gap in r²SCAN is usually too narrow, so it needn't be nearer the real one than the gap without."], "structure": {"cell": {"a": 3.943, "c": 48.167}, "sites": [["Ce", "3a", 0, 0, 0], ["Th", "6c", 0, 0, 0.2004], ["Th", "6c", 0, 0, 0.3988], ["O", "6c", 0, 0, 0.0486], ["O", "6c", 0, 0, 0.1499], ["O", "6c", 0, 0, 0.251], ["O", "6c", 0, 0, 0.349], ["O", "6c", 0, 0, 0.4494]], "relaxed_in": "r²SCAN", "starting_structure": "a calculated one from the Alexandria database"}, "values": {"mean_charges_e": {"Ce": 2.4, "Th": 2.77, "O": -1.35}, "charges_of_unlike_sites_e": {"O1": -1.34, "O2": -1.39, "O3": -1.39, "O4": -1.25, "O5": -1.39}, "mean_basin_volumes_Å3": {"Ce": 15.3, "Th": 17.1, "O": 13.3}}, "ground_state": {"method": "r²SCAN", "program": "our DFT code", "energy_above_hull_meV_per_atom": 5, "magnetic_order": "none"}, "run_times": {"this_property": ["Our DFT code, r²SCAN single point with Bader charges (15 atoms, 200 k-points): 34 s on 4 vCPUs (Intel Xeon)."]}}